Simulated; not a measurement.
{"formula": "Mg4GeSi", "space_group": "P4/mmm", "property": "Bader charges", "method": {"name": "r²SCAN, with Bader's analysis of the density", "program": "our DFT code", "known_error": "In our tests on over 100 crystals, our DFT code's and VASP's mean charges of an element differed by 0.01 e in the median, and by about 0.3 e at most, in perchlorates, where our DFT code's match a calculation with all the electrons."}, "notes": ["A Bader charge is not an oxidation state: in a salt it's usually smaller, and in an alloy it also counts how the atoms share the space.", "Our own script averages the atoms' charges, and gives any maximum of the density on a bond between two like atoms of a non-metal or metalloid to those atoms."], "caution": "The crystal's structure or ground state is in some doubt; see the notes after the results.", "structure": {"cell": {"a": 4.491, "c": 6.352}, "sites": [["Mg", "4i", 0, 0.5, 0.2507], ["Ge", "1a", 0, 0, 0], ["Si", "1d", 0.5, 0.5, 0.5]], "relaxed_in": "r²SCAN", "starting_structure": "a calculated one from the Open Quantum Materials Database"}, "values": {"mean_charges_e": {"Mg": 1.55, "Ge": -3.08, "Si": -3.13}, "mean_basin_volumes_Å3": {"Mg": 7.2, "Ge": 49.6, "Si": 49.7}}, "ground_state": {"method": "r²SCAN", "program": "our DFT code", "energy_above_hull_meV_per_atom": 0, "magnetic_order": "none"}, "notes_on_the_results": {"notes": ["The remaining notes are on the crystal's structure and ground state.", "In r²SCAN, a gap as narrow as this crystal's is often half the real one, or less."]}, "run_times": {"this_property": ["Our DFT code, r²SCAN single point with Bader charges (6 atoms, 294 k-points): 6 s on 4 vCPUs (AMD EPYC)."]}}